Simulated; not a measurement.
{"film": "amorphous In–Ga–Zn oxide (In:Ga:Zn = 2:1:1)", "defect": "one added H", "method": "Plane-wave PAW DFT in VASP 6.6.1, with the potentials In_d, Ga_d_GW, Zn, O and H, at 450 eV, in a periodic amorphous cell of about 72 metal atoms, made self-consistent at the one k-point (¼, ¼, ¼). Each run begins with a rough one in PBEsol, which in a charged cell gives a BRMIX warning, as it starts from neutral atoms. Every run is a single point at a structure that r²SCAN relaxed in our DFT code, in a cell that a learned potential had quenched. A defect's structure is a minimum from a search about one site. It needn't be the lowest there, nor its charge the stable one. The cell has one defect for about 100 O, and a uniform background cancels any charge. Its O are matched to the perfect film's by the least movement, which also names any vacant site, and a distance from the defect is from the nearest of that site and its H. r²SCAN and LAK are meta-GGAs, and HSE06 is a screened hybrid. A shift is a core electron's binding energy, as XPS sees it, less its element's mean in the perfect cell. An initial-state shift has no hole, and is that of the depth of r²SCAN's 1s level, for the metals too. A shift with the hole comes from the cost in total energy of taking an electron from one atom's O 1s, In 3d, Ga 2p or Zn 2p shell and out of the cell, while the valence electrons relax, without spin, and the atoms and the other core electrons are held. That cost less the 1s level's depth is set against its mean over eight O, or two atoms of that metal, drawn at random from the perfect cell, and the difference is added to the initial-state shift. A defect's cell is aligned with the perfect one on the levels of the half of the atoms that lie furthest from the defect. The atoms described are any hydroxyl's O, the nearest metal to any H on metal and, where electrons are trapped, the nearby metal or pair of metals whose spheres gain most s electrons in r²SCAN. Beside an H, those must also match the metals that hold the electrons in our DFT code. If that leaves no O or no metal, the most changed one is added, which is that within 4 Å whose 1s level the defect moves most, up or down. In, Ga and Zn count as bonded to O within 2.65, 2.35 and 2.5 Å, and to H within 2.45, 2.2 and 2.25, and H to O within 1.3.", "film's_making": "The film is modelled by 8 cubic, periodic and stoichiometric cells of 171 atoms, with no surface and no hydrogen of their own. A learned potential cooled each from a melt, at 10 K/ps from 1,900 to 700 K, at no pressure. r²SCAN relaxed the cells to zero pressure, though a cube keeps a shear stress of about 1 GPa, and aged them: it put a vacancy (neutral, and +2) or a proton at each O, or a hydride beside each metal atom, relaxed, undid that and relaxed again, and kept any form that was over 0.04 eV lower with no O–O or metal–metal bond. A wider search can still find lower ones. A sputtered or ALD film isn't made so, and its structure may differ.", "known_errors": "An initial-state shift can have the wrong sign beside a defect: in our first 450 or so defects, r²SCAN's hole added 0.4 to 1.0 eV at a hydroxyl, and took 0.3 to 1.0 eV from a metal with trapped electrons, 0.2 ± 0.1 from a hydride's metal and 0.1 ± 0.2 from an O beside a vacancy. Beside a charged defect that was alone, with no free carriers, the shifts would be roughly 0.2 eV higher for each positive charge and lower for each negative one, which can be 100% of them, and that isn't added. The few drawn atoms leave the zero of the shifts with a hole unsure by about 0.04 eV, or 8% of a shift of 0.5 eV. In five defects' cells, a cutoff of 600 eV or four k-points moved r²SCAN's shifts by at most 0.01 eV, or 2% of their mean size. Between gases, such shifts were within about 5% of those of PySCF with all electrons, though each metal had only two or three gases. No larger cell was tried, and no second code has repeated a film.", "lab_check": "Against hydroxyls' measured O 1s shifts in eight crystalline hydroxides and oxyhydroxides, r²SCAN's were 14% (0.16 eV) off on average, mostly too small, which passes our bar of 25%. LAK's and HSE06's were 12% off. In amorphous InGaZnO₄, ZnGa₂O₄ and ZnAl₂O₄, seven separations of O 1s from a metal's line, less the same in that metal's own oxide, were 92% (0.23 eV) off in r²SCAN, which misses that bar, though the sources themselves scatter by 0.1 to 0.3 eV. The shifts of metal–metal bonds in GaSe and InSe had the right sign and were 33% too small, but are too few for a test. No shift at a vacancy or a hydride was checked.", "series": "XPS shifts: added H atoms in amorphous In–Ga–Zn oxide (In:Ga:Zn = 2:1:1)", "cell": {"name": "cell 6, site 140", "atoms_with_no_defect": "In36 Ga18 Zn18 O99", "side_Å": 13.0, "film's_density_g/cm³": 6.1}, "charge": "+1", "hydrogen_is": "a hydroxyl", "atoms_within_4_Å_of_the_defect_or_described_below,_by_their_numbers_in_this_cell,_xyz_in_Å": "H 171: 0.00 0.00 0.00; O 162: -0.70 -0.65 -0.18; O 111: -0.15 1.19 2.01; O 156: 0.72 1.51 -1.65; Zn 69: -1.15 -0.39 2.07; Ga 37: -2.31 0.22 -0.83; O 170: 2.24 -0.59 -1.12; In 13: 0.42 -0.24 -2.64; Zn 60: -0.55 -2.70 0.60; O 141: -2.16 2.03 -0.81; Ga 39: 2.40 1.84 -0.85; O 140: 1.44 -2.71 0.95; O 129: -2.75 0.61 1.55; O 96: -1.89 -0.14 -2.69; Ga 40: 2.40 -2.33 -0.53; O 166: -1.45 -2.18 2.28; In 3: -1.83 2.47 1.66; O 110: 2.97 1.81 1.00; In 30: -0.36 3.33 -1.47; O 76: -2.39 -2.68 -0.89; O 137: 0.16 -2.12 -3.35; Zn 64: 3.44 0.28 2.01", "atoms": [{"line": "O 1s of atom 162", "is": "a hydroxyl's O", "neighbours_(and_how_many_O_each_metal_has)": "Ga at 1.94 Å (4 O), Zn at 2.19 Å (5 O), Zn at 2.31 Å (4 O); H at 0.973 Å", "from_the_defect_Å": 0.97, "in_the_perfect_film": "Ga at 1.89 Å (5 O), Zn at 2.07 Å (5 O), Zn at 2.09 Å (4 O), In at 2.14 Å (5 O)", "moved_from_there_Å": 0.12, "initial-state_shift_in_r²SCAN_eV": 1.16, "of_which_the_change_from_the_perfect_film_eV": 1.24, "shift_with_the_hole_eV": {"r²SCAN": 1.88, "LAK": 2.0, "HSE06": 1.9}}, {"line": "Zn 2p of atom 69", "is": "the most changed metal within 4 Å", "neighbours": "O at 1.83, 1.87, 1.96 and 2.31 Å; nearest metal Zn at 2.80 Å", "from_the_defect_Å": 2.4, "in_the_perfect_film": "O at 1.86, 1.86, 2.05 and 2.09 Å; nearest metal Zn at 2.68 Å", "moved_from_there_Å": 0.32, "initial-state_shift_in_r²SCAN_eV": 0.34, "of_which_the_change_from_the_perfect_film_eV": 0.45, "shift_with_the_hole_eV": {"r²SCAN": 0.22, "LAK": 0.2, "HSE06": 0.21}}], "other_atoms_within_4_Å": {"columns": "the atom (and its neighbours), its distance from the defect in Å, its initial-state shift in r²SCAN, and the change in that from the perfect film, in eV", "rows": ["O 111 (In2Zn) 2.34 0.03 0.17", "O 156 (In2Ga) 2.36 0.25 0.16", "Ga 37 (4 O, was 5 O) 2.47 0.02 0.24", "O 170 (In2Ga) 2.57 0.03 -0.06", "In 13 (5 O) 2.69 0.39 0.39", "Zn 60 (5 O) 2.82 -0.12 0.16", "O 141 (In3Ga) 3.07 -0.07 0.06", "Ga 39 (4 O) 3.14 0.15 0.02", "O 140 (InGaZn) 3.21 -0.08 0.09", "O 129 (InGaZn, was InGa2Zn) 3.22 -0.13 0.00", "O 96 (In2GaZn) 3.29 0.14 0.12", "Ga 40 (4 O) 3.39 -0.02 0.02", "O 166 (GaZn2) 3.48 -0.03 0.30", "In 3 (6 O) 3.49 -0.17 0.05", "O 110 (Ga2Zn) 3.62 0.54 0.03", "In 30 (6 O) 3.66 0.10 -0.01", "O 76 (In2Zn2) 3.70 0.04 0.14", "O 137 (In2Zn) 3.96 -0.36 -0.03", "Zn 64 (3 O) 3.99 0.46 0.01"]}, "initial-state_shifts_in_r²SCAN_of_the_cell's_98_O_other_than_a_hydroxyl's": {"mean_change_from_the_perfect_film_of_the_11_within_4_Å_eV": 0.09, "greatest_eV": {"here": 0.83, "at_the_same_sites_in_the_perfect_film": 0.85}, "number_over_+0.8_eV": {"here": 1, "at_the_same_sites_in_the_perfect_film": 1}}, "rough_addition_to_the_shifts_beside_the_defect_if_it_were_alone,_with_no_background_or_free_carriers,_as_a_point_charge_in_the_film's_calculated_static_permittivity_eV": 0.19, "mean_seconds_for_one_hole_on_16_vCPUs,_with_the_last_two_starting_from_r²SCAN's_orbitals": {"the start in PBEsol": 290, "r²SCAN": 500, "LAK": 794, "HSE06": 2952}, "run_times": ["r²SCAN ground state, with core levels and field gradients, in VASP, 2 runs (171 to 172 atoms): 719 to 968 s each on 16 vCPUs (AMD EPYC).", "single points with a core hole in r²SCAN, then LAK, then HSE06, in VASP, 2 runs (172 atoms): 4,104 to 4,972 s each on 16 vCPUs (AMD EPYC).", "LAK ground state, with core levels and field gradients, in VASP (172 atoms): 634 s on 16 vCPUs (Intel Xeon).", "HSE06 ground state, with core levels and field gradients, in VASP (172 atoms): 2,972 s on 16 vCPUs (AMD EPYC)."]}